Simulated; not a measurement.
{"formula": "Hf2AlN", "space_group": "R-3m", "property": "surface energy and work function", "of": {"face": "(0 0 0 1)", "terminations": ["Al, with Hf at 2.31 Å beneath it as cut", "Hf, with N at 1.28 Å beneath it as cut"]}, "method": {"name": "r²SCAN on a slab", "program": "dft", "known_error": "In our r²SCAN tests, work functions were 0.2 eV too low on average and up to 0.7 (37 faces of 16 crystals), and five elements' mean surface energies within 21% of measurement; compounds' are untested."}, "notes": ["The surface stress is rough: in our test on one face of a metal, it went from 0.8 to 1.9 N/m with the mesh and the thickness.", "The cut breaks 34.3 Hf–Al (2.95 Å) bonds per nm², for the two new faces together.", "The slab's two sides differ, so its energy and stress are their means, and any pair of numbers is in the order of the terminations.", "The slab is bare and stoichiometric. A learned potential (PET-OMat) chose its cut and starting positions, from which r²SCAN relaxed it, with its middle held. A reconstruction may have been missed, and no other thickness was tried.", "The values leave out spin–orbit coupling."], "caution": "The crystal's structure or ground state is in some doubt; see the notes after the results.", "structure": {"cell": {"a": 3.176, "c": 21.561}, "sites": [["Hf", "6c", 0, 0, 0.226], ["Al", "3a", 0, 0, 0], ["N", "3b", 0, 0, 0.5]], "relaxed_in": "r²SCAN", "starting_structure": "a calculated one from the Alexandria database", "slab": {"atoms": 8, "thickness_A": 14.4, "surface_cell": {"a": 3.18, "b": 3.18, "gamma": 120.0}}}, "values": {"mean_surface_energy_J_per_m2": 2.02, "work_function_eV": [4.06, 4.62], "mean_tensile_surface_stress_averaged_over_directions_N_per_m": 1.8, "outer_atoms_move_out_from_slab_middle_A": [{"Al": -0.03}, {"Hf": -0.03}]}, "ground_state": {"method": "r²SCAN", "program": "dft", "energy_above_hull_meV_per_atom": 104, "magnetic_order": "none"}, "notes_on_the_results": {"notes": ["The remaining notes are on the crystal's structure and ground state.", "Another structure of this formula, one built by analogy with a form of Ti₂AlN, in space group P6_3/mmc, lies 70 meV per atom below the crystal."]}, "run_times": {"this_property": ["The learned potential PET-OMat, first guess at the structure, which DFT may not use (4 atoms): 10 s on 4 vCPUs (AMD EPYC).", "The learned potential PET-OMat, screening and relaxations of candidate slabs, 3 runs (at most 112 atoms): from 21 s (1 face) to 2.1 min (13 faces) on 16 vCPUs, summing to 3.2 min.", "r²SCAN relaxation in a fixed cell, 3 runs (cell with vacuum): from 1.8 min (24 atoms, 60 k-points, 9 steps) to 2.7 min (24 atoms, 60 k-points, 6 steps) on 16 vCPUs (Intel Xeon), summing to 7.0 min.", "r²SCAN relaxation in a fixed cell (8 atoms, 144 k-points, cell with vacuum, 4 steps): 22 s on 4 vCPUs (Intel Xeon).", "r²SCAN single point, 4 runs: from 44 s (24 atoms, 126 k-points, cell with vacuum) to 2.4 min (24 atoms, 144 k-points, cell with vacuum) on 16 vCPUs (Intel Xeon), summing to 6.0 min.", "r²SCAN single point, 4 runs: from 26 s (8 atoms, 324 k-points, cell with vacuum) to 2.1 min (4 atoms, 3,456 k-points) on 4 vCPUs (Intel Xeon), summing to 5.7 min.", "Together these used 4.7 vCPU-hours.", "These runs were for 4 cuts of its faces together."]}}